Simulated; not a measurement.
{"formula": "Cr2Ti2O7", "space_group": "C2/m", "property": "lattice thermal conductivity", "of": {"temperature_K": 300}, "method": {"name": "harmonic phonons by finite displacements in r²SCAN+U", "program": "Our DFT code for the forces and phonopy 4.13 for the interpolation, with our own scripts for the force constants and sums", "known_error": "In our tests of r²SCAN, 11 of 136 crystals with a measured structure had an imaginary mode, and in 7 crystals whose lowest mode was at 20i to 73i cm⁻¹, VASP's lay within 9 cm⁻¹ of it."}, "notes": ["Wavevectors q are in the reciprocal axes of the conventional cell. After ≡ comes the shortest equivalent one.", "The remaining notes are on the crystal's structure and ground state.", "In our tests on oxides, the gap in r²SCAN with a U missed measured ones by 0.5 eV on average, and was about as often too wide as too narrow.", "r²SCAN+U can choose the wrong magnetic order, or give one to a crystal that really has none."], "caution": "The crystal's structure or ground state is in some doubt; see the notes after the results.", "values": {"conductivity_W_per_m_K": null}, "structure": {"cell": {"a": 6.082, "b": 8.66, "c": 5.115, "beta": 98.73}, "sites": [["Cr", "4g", 0, 0.3182, 0], ["Ti", "4i", 0.2586, 0, 0.3872], ["O", "2c", 0, 0, 0.5], ["O", "4i", 0.4232, 0, 0.7428], ["O", "8j", 0.2283, 0.1779, 0.1932]], "relaxed_in": "r²SCAN+U (U = 1 eV on Cr and 1.4 eV on Ti)", "starting_structure": "a calculated one from the Alexandria database"}, "ground_state": {"method": "r²SCAN+U", "program": "our DFT code", "energy_above_hull_meV_per_atom": 152, "magnetic_order": "antiferromagnetic"}, "notes_on_the_results": {"notes": ["No conductivity was calculated, since the Boltzmann equation needs every phonon to be real.", "There are imaginary modes at 1 of the 6 wavevectors that were calculated. The lowest calculated mode is 47i cm⁻¹ at q = (1, 0, 1/2) ≡ (0, 1, 1/2). It has 86% of its kinetic energy on O. O moves furthest. So the crystal would distort at 0 K, unless zero-point motion prevents it. Heat can make such a structure stable, which harmonic phonons can't show.", "The remaining notes are on the crystal's structure and ground state.", "In rougher runs, whose k-points may differ, another magnetic order lies only 1.7 meV per Cr above the one that is given, and has a gap in r²SCAN+U that is about 0.3 eV narrower."]}, "run_times": {"this_property": ["Our DFT code, r²SCAN+U single point (11 atoms, 128 k-points, spin-polarised): 16 s on 4 vCPUs (AMD EPYC).", "Our DFT code, r²SCAN+U single point, 89 runs (spin-polarised): from 7 s (11 atoms, 128 k-points) to 67 s (22 atoms, 64 k-points) on 16 vCPUs, summing to 39 min.", "Our DFT code, PBEsol+U single point, 2 runs (11 atoms, spin-polarised): 7 s (80 k-points) and 20 s (288 k-points) on 4 vCPUs (AMD EPYC).", "Our DFT code, PBEsol+U relaxation (11 atoms, 80 k-points, spin-polarised, 6 steps): 13 s on 4 vCPUs (AMD EPYC).", "Our DFT code, PBEsol+U single point with band energies, 2 runs (11 atoms, 288 k-points, spin-polarised): 16 s (bands at 42 k-points) and 34 s (bands at 144 k-points) on 16 vCPUs (Intel Xeon).", "Our DFT code, PBEsol+U single point with band energies (11 atoms, 288 k-points, bands at 10 k-points, spin-polarised): 18 s on 4 vCPUs (AMD EPYC).", "Our DFT code, PBEsol+U DFPT permittivity and Born charges with their ground state (11 atoms, 128 k-points, further k-points of its own for the field's response, spin-polarised): 47 s on 16 vCPUs (AMD EPYC).", "phonopy, phonon spectrum and thermal properties from given force constants (11 atoms): 8 s on 4 vCPUs (Intel Xeon).", "phonopy, phonon density of states from given force constants (11 atoms): 4 s on 4 vCPUs (Intel Xeon).", "Together these used 11 vCPU-hours."]}}